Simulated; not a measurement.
{"fragment": "ZrBr2", "formula": "ZrBr2", "face": "ZrSi₂(021)", "about": "Part of a network of reactions for the thermal atomic layer deposition of ZrSi2 on itself. The slab was cut from the crystal at rev-vdW-DF2's lattice (a = 3.698, b = 14.789, c = 3.674 Å), and is 8.9 Å thick, with its lowest 56% of atoms held and Si outermost. In rev-vdW-DF2 it had the lowest surface energy, by only 2.8%, of 36 endings of 9 low-index faces that aren't polar, each in its smallest cell, at chemical potentials midway between those of the film's equilibria with its two neighbouring solids. In rev-vdW-DF2's tests of this slab with Cl, CO and an adatom, a finer k-mesh than the energies' moved an energy of adsorption by up to 0.02 eV (1.3%), a wider cell (where the site was the same) by 0.03 eV (2.3%), and more held layers by 0.10 eV (7.1%), where the percentages are of those energies' mean size. By rev-vdW-DF2's static energies this ending would take up more Si even at the film's Si-poor limit, so a lone fragment here binds to a face that would probably be partly covered.", "method": "Plane-wave PAW DFT. rev-vdW-DF2 made the structures and vibrations, from starts that learned potentials proposed, and r²SCAN+rVV10, optB88-vdW and RPBE are single points on those structures. optB88-vdW is close kin to rev-vdW-DF2, so their agreement shows little, and RPBE has no dispersion, so it binds large fragments too weakly. A star marks what is adsorbed. Each fragment is alone in its cell on a clean face, where a film that grows is crowded and rough. Energies are electronic, with no zero-point energy unless they say so. The slab is Zr18Si36, with its lowest 30 atoms held, in a cell of 0.92 nm² by 25 Å, with a dipole correction. Its k-mesh is 2×2 shifted for structures and 3×3 for energies, which are extrapolated from a Gaussian smearing of 0.2 eV. Each energy had a search for lower electronic states. rev-vdW-DF2's also tested for a magnet, and the other methods have spin only where it found one. Free molecules and solids were relaxed in rev-vdW-DF2 too, in cells and meshes of their own, and each method has one cutoff for them and the slab. Atoms count as bonded within 1.22 times the sum of their covalent radii plus 0.1 Å, and hollows of different stacking aren't told apart. Wavenumbers are with the slab held still, so by the reduced mass the stretch of a bond to one of its atoms is too low, by up to about half where that atom is much the lighter.", "search": "The learned potential PET-MAD relaxed 112 starts, which were made by docking it at random sites. It then tried 64 changes to the lowest. Another learned potential relaxed 144 more starts. DFT relaxed 5 of the proposed structures.", "known_errors": ["Against 9 binding energies of H, O and small molecules on Ru, Rh and Ir, derived from measurements, the mean absolute error was 0.33 eV (29% of the mean size) in rev-vdW-DF2, 0.49 (43%) in r²SCAN+rVV10, 0.33 (29%) in optB88-vdW and 0.29 (25%) in RPBE. In rev-vdW-DF2, all of them were too strong. RPBE's error is mostly that of NH₃ and two alkanes, which it binds too weakly or not at all. In rev-vdW-DF2, 7 differences between them of over 0.2 eV (0.61 on average) were 25% off, and 100% had the right sign. So rev-vdW-DF2 missed our pass mark (0.2 eV and 25%, with differences under 50% off and 85% right in sign). Trends between faces are barely tested. No measured case had a halogen, a precursor or a large ligand, or was on Mo or a compound.", "In all 26 whole reactions that were checked against tabulated enthalpies (of metal halides, carbonyls and RuO₄), all four methods put the way from the gaseous precursor to the film too far uphill, by a mean 1.6 to 1.9 eV a molecule (47% to 57% of the mean size). Their spread doesn't show this error, and how it's shared among the steps is unknown.", "A random 75 early fragments were searched again, about three times as hard and from another seed. In rev-vdW-DF2 that found a state over 0.1 eV lower (3% of a mean formation energy) in 6 of them, by at most 0.8 eV. The larger ones among them had had about 50 to 65 starts on PET-MAD, where later ones have 112."], "formation_energy_eV": {"reaction": "Zr(solid) + 2 HBr(g) → ZrBr2* + H2(g)", "rev-vdW-DF2": -4.64, "r²SCAN+rVV10": -4.95, "optB88-vdW": -4.73, "RPBE": -3.92, "range": "1.03 eV, 23% of their mean size (0.31 eV without RPBE)", "signs": "agree"}, "in_rev-vdW-DF2": {"bonded": "Zr to 3 Si and 3 Zr; Br to 1 Zr", "bonds_to_the_slab_Å": {"Zr1–Si(s)": [2.63, 2.63, 2.9], "Zr1–Zr(s)": [3.37, 3.37, 3.54], "Br3–Zr(s)": [2.96]}, "own_bonds_Å": {"Zr1–Br2": 2.52, "Zr1–Br3": 2.62}, "bader_charge_e": 0.41, "bader_charges_e": {"Zr1": 1.54, "Br2": -0.57, "Br3": -0.56}, "work_function_eV": {"clean": 4.95, "with_it": 5.28}, "d_band_centre_of_the_bonded_atoms_when_clean_eV": 1.3, "largest_move_of_a_slab_atom_Å": 0.22, "wavenumbers_cm-1": "15 36 72 73 94 116 169 201 274", "poses_and_their_eV_above_it_on_the_structures_mesh": [["Zr to 3 Si and 3 Zr; Br to 1 Zr", 0.0], ["Zr to 3 Si and 3 Zr; Br to 1 Zr (×2)", 0.05]], "structure_Å": "Zr1 0.00 0.00 0.95; Br2 -1.12 0.74 3.08; Br3 2.06 -1.38 1.81; Si(s) 0.09 -0.06 -1.94; Zr(s) 2.38 -1.60 -1.12; Zr(s) -2.58 -0.53 -1.14; Zr(s) -0.49 2.59 -1.14; Si(s) -0.42 -2.19 -0.44; Si(s) 1.87 1.22 -0.44"}, "run_times": ["a search for a fragment's poses with the learned potential PET-MAD (57 atoms): 310 s on 16 vCPUs (Intel Xeon).", "relaxations with a learned potential, and not DFT (57 atoms): 8 s on one shared H100.", "rev-vdW-DF2 relaxation of a slab, 6 runs (54 to 57 atoms): 18 to 137 s each on 16 vCPUs (AMD EPYC, Intel Xeon).", "rev-vdW-DF2 single point on a slab, with a search for lower electronic states, 4 runs (54 to 57 atoms): 11 to 168 s each on 16 vCPUs (AMD EPYC).", "r²SCAN+rVV10 single point on a slab, with a search for lower electronic states, 2 runs (54 to 57 atoms): 56 to 105 s each on 16 vCPUs (AMD EPYC, Intel Xeon).", "optB88-vdW single point on a slab, with a search for lower electronic states, 2 runs (54 to 57 atoms): 35 to 50 s each on 16 vCPUs (AMD EPYC, Intel Xeon).", "RPBE single point on a slab, with a search for lower electronic states, 2 runs (54 to 57 atoms): 16 to 21 s each on 16 vCPUs (AMD EPYC).", "rev-vdW-DF2 force constants of an adsorbate by finite differences in the DFT code (57 atoms): 89 s on 16 vCPUs (AMD EPYC)."]}